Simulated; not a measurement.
{"formula": "Y2Mn4Cu3C3", "space_group": "C2/c", "property": "electric field gradients and quadrupole couplings", "method": {"name": "r²SCAN", "program": "dft", "known_error": "In our tests on 74 crystals, none a known magnet or with a U, 83 quadrupole couplings lay typically 10% from the measured ones, but small ones can be far off, and in four salts with nearly degenerate d orbitals Fe's Mössbauer splittings were mostly 1.6 to 3 times too large."}, "notes": ["The gradients are for atoms at rest. Vzz is the tensor's principal value of largest size. A coupling is the size of eQVzz/h, for the isotope's tabulated quadrupole moment Q (Stone, IAEA, INDC(NDS)-0833, 2021). A site's number counts its element's sites in the structure's order.", "The gradients are those of the magnetic state, whose order, uneven filling of the orbitals or slight distortion can give a site a gradient or an asymmetry that the structure's symmetry forbids. Where it makes a site's atoms differ, the largest is given. An NQR line leaves out the hyperfine field of that order, which would split it.", "The remaining notes are on the crystal's structure and ground state.", "r²SCAN can give a metal moments that are too large, or that the real one lacks, and can choose the wrong order."], "caution": "Some of these results are doubtful; see the notes after them.", "structure": {"cell": {"a": 9.166, "b": 5.261, "c": 13.253, "beta": 103.75}, "sites": [["Y", "8f", 0.0386, 0.0815, 0.8775], ["Mn", "8f", 0.1097, 0.4049, 0.0751], ["Mn", "8f", 0.2313, 0.4222, 0.4248], ["Cu", "4e", 0, 0.4236, 0.25], ["Cu", "8f", 0.2526, 0.3388, 0.7482], ["C", "4c", 0.25, 0.25, 0], ["C", "8f", 0.0906, 0.2736, 0.4992]], "relaxed_in": "r²SCAN", "starting_structure": "a calculated one from the Open Quantum Materials Database"}, "values": {"sites": {"Y": {"Vzz_1e21_V_per_m2": 5.41, "asymmetry": 0.56}, "Mn1": {"Vzz_1e21_V_per_m2": -1.64, "asymmetry": 0.14, "isotope": "55Mn", "quadrupole_coupling_size_MHz": 13.1, "highest_NQR_line_MHz": 3.9}, "Mn2": {"Vzz_1e21_V_per_m2": -1.73, "asymmetry": 0.43, "isotope": "55Mn", "quadrupole_coupling_size_MHz": 13.8, "highest_NQR_line_MHz": 4.02}, "Cu1": {"Vzz_1e21_V_per_m2": 3.24, "asymmetry": 0.79, "Vzz_axis": "along b", "isotope": "63Cu", "quadrupole_coupling_size_MHz": 17.2, "highest_NQR_line_MHz": 9.47}, "Cu2": {"Vzz_1e21_V_per_m2": 3.56, "asymmetry": 0.28, "Vzz_axis": "at 58° to its shortest bond (to Cu)", "isotope": "63Cu", "quadrupole_coupling_size_MHz": 18.9, "highest_NQR_line_MHz": 9.58}, "C1": {"Vzz_1e21_V_per_m2": 0.63, "asymmetry": 0.99}, "C2": {"Vzz_1e21_V_per_m2": 0.69, "asymmetry": 0.13}}}, "ground_state": {"method": "r²SCAN", "program": "dft", "energy_above_hull_meV_per_atom": 94, "magnetic_order": "antiferromagnetic"}, "notes_on_the_results": {"notes": ["By Löwdin's projections, Cu1's d orbitals hold 9.72 electrons, and dxy + dx²−y² − (dxz + dyz)/2 − dz² is 0.00, with z along the axis of Vzz; Cu2's d orbitals hold 9.72 electrons, and dxy + dx²−y² − (dxz + dyz)/2 − dz² is 0.00, with z along the axis of Vzz. These counts move charge from anions to cations, so they compare only between sites with like neighbours, and to about 0.03 electron. A positive imbalance makes Vzz more positive, but uneven p orbitals, which aren't counted, often outweigh it.", "At Y, Mn1, Mn2, C1 and C2, a coarser mesh of k-points may change the gradient by up to a quarter, or by 0.04 × 10²¹ V/m² where it is small.", "Where the asymmetry is near 1, Vzz's sign and axis say little."]}, "run_times": {"this_property": ["r²SCAN single point with electric field gradients, 2 runs (24 atoms, spin-polarised): 3.6 min (300 k-points) and 12 min (676 k-points) on 16 vCPUs (Intel Xeon).", "r²SCAN single point (24 atoms, 300 k-points, spin-polarised): 5.9 min on 16 vCPUs (Intel Xeon).", "Together these used 5.7 vCPU-hours."]}}